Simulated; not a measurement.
{"formula": "SrMoF6", "space_group": "P312", "property": "effective masses", "method": {"name": "r²SCAN+U without spin–orbit coupling or phonons, as the bare bands' conductivity masses, averaged over each edge's carriers at 300 K", "program": "The DFT code and BoltzTraP2 26.3.1"}, "notes": ["A carrier's mass is the harmonic mean over directions.", "The distance to the next band is the least at one k-point, among the states within 0.1 eV of the edge.", "A density-of-states mass is that of one band with both spins which would hold as many carriers.", "The moments are held in their order, which a real crystal may have lost at 300 K. Another order, even of nearly the same energy, can halve or double a heavy mass.", "Values are capped at 50 mₑ. A heavier mass is only rough, and the interpolation's noise can make it far too light.", "These masses can depend strongly on the U, and with the same U two codes differed by a quarter in one of our tests. Real carriers in such a crystal may hop as small polarons, which are left out.", "The remaining notes are on the crystal's structure and ground state.", "The gap in r²SCAN+U may be too narrow, but a U on Mo or W can also open a gap in a crystal that is really a metal.", "r²SCAN+U can choose the wrong magnetic order, or give one to a crystal that really has none."], "caution": "Some of these results are doubtful; see the notes after them.", "structure": {"cell": {"a": 5.389, "c": 5.37}, "sites": [["Sr", "1a", 0, 0, 0], ["Mo", "1d", "1/3", "2/3", 0.5], ["F", "6l", 0.0452, 0.3754, 0.2775]], "relaxed_in": "r²SCAN+U (U = 2.7 eV on Mo)", "starting_structure": "a calculated one from the Alexandria database"}, "values": {"electron_mass_mₑ": 14, "electron_masses_by_direction_mₑ": {"in the ab plane": "over 50", "along c": 4.8}, "electron_density_of_states_mass_mₑ": 16, "effective_density_of_conduction_states_at_300_K_per_cm3": 1.5e+21, "conduction_bottom_at": "Γ", "distance_to_the_next_conduction_band_of_its_spin_eV": 3.33, "distance_to_the_conduction_bottom_of_the_other_spin_eV": 1.15, "hole_mass_mₑ": 27, "hole_masses_by_direction_mₑ": {"in the ab plane": "over 50", "along c": 14}, "hole_density_of_states_mass_mₑ": 19, "effective_density_of_valence_states_at_300_K_per_cm3": 2.1e+21, "valence_top_at": "M", "distance_to_the_next_valence_band_of_its_spin_eV": 0.0, "distance_to_the_valence_top_of_the_other_spin_eV": "over 3"}, "ground_state": {"method": "r²SCAN+U", "program": "dft", "energy_above_hull_meV_per_atom": 17, "magnetic_order": "ferromagnetic", "kind_of_order_is_decided_in_this_method": false}, "notes_on_the_results": {"notes": ["The conduction band comes within 0.02 eV of its bottom at M too.", "Electrons, whose edge lies at Γ: 2400 mₑ in the ab plane and 4.79 along c, with a harmonic mean of 14.3. Their band comes within 0.02 eV of that edge at M, where the gap counts as direct. Their density-of-states mass, that of one band with both spins which would hold as many carriers as all their valleys do, is 15.6 mₑ. At the edge's own wavevector, the next band of its spin lies 3.42 eV higher. Among the states within 0.1 eV of the edge, that vertical distance falls to about 3.33 eV. The other spin's edge lies about 1.15 eV higher.", "Holes, whose edge lies at M: 56 mₑ in the ab plane and 13.6 along c, with a harmonic mean of 27.4. Their density-of-states mass, that of one band with both spins which would hold as many carriers as all their valleys do, is 18.9 mₑ. At the edge's own wavevector, the next band of its spin lies 0.12 eV lower. Among the states within 0.1 eV of the edge, that vertical distance falls to zero. The other spin's edge lies about 3.06 eV lower.", "The remaining notes are on the crystal's structure and ground state.", "The crystal lies 17 meV per atom above another structure of this formula, one built by analogy with a form of SrCrF₆, in space group P-1.", "The magnetic order is undecided, since the lowest states are too close to rank with confidence.", "The gap depends on the order: in r²SCAN+U and on the same k-points, another state, with opposed spins and no net moment, has a gap that is 0.11 eV wider."], "on_the_method": {"known_error": "We have no test on magnets or on bands as narrow as its electrons' and holes', whose masses depend strongly on the functional and the U, and whose real carriers often hop as small polarons."}}, "run_times": {"this_property": ["r²SCAN+U single point with band energies, 4 runs (8 atoms, 392 k-points, spin-polarised): from 9 s (bands at 65 k-points) to 19 s (bands at 320 k-points) on 16 vCPUs (AMD EPYC), summing to 59 s.", "BoltzTraP2, band interpolation and Boltzmann transport (8 atoms, 3 bands, 148 irreducible k-points): 5 s on 4 vCPUs (AMD EPYC).", "Together these used 16 vCPU-minutes."]}}